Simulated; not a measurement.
{"formula": "PtSe2", "space_group": "P-3m1", "property": "the gap in a hybrid made for molecules, with unscreened exchange at long range", "method": {"name": "a long-range corrected hybrid, starting from the crystal as relaxed in r²SCAN", "program": "dft", "settings": {"hybrid": "CAM-B3LYP"}, "run_in": "CAM-B3LYP", "as_run": ["The DFT code calculated the crystal as relaxed in r²SCAN, with no atom moved, in CAM-B3LYP, which has 19% exact exchange at short range and 65% at long range, with parameters fitted to molecules."], "in_general": "CAM-B3LYP (Yanai et al., 2004) and LC-ωPBE (Vydrov and Scuseria, 2006) lack a crystal's screening. Spin–orbit coupling and zero-point motion are left out. Allowing for those, in our tests CAM-B3LYP's gaps were 1 to 3 eV too wide in semiconductors and main-group oxides, and LC-ωPBE's 4 to 5, reaching 5 and 7 with partly filled d shells. CAM-B3LYP was within about 1 eV in alkali halides and alkaline-earth fluorides. The DFT code gives the levels and the moments. Our own scripts find the band edges, taking levels between the k-mesh's points from a like hybrid of shorter range."}, "notes": ["The DFT code calculated the crystal as relaxed in r²SCAN, with no atom moved, in CAM-B3LYP, which has 19% exact exchange at short range and 65% at long range, with parameters fitted to molecules."], "values": {"band_gap_by_CAM-B3LYP_in_eV": 3.13}, "structure": {"cell": {"a": 3.717, "c": 5.831}, "sites": [["Pt", "1a", 0, 0, 0], ["Se", "2d", "1/3", "2/3", 0.2249]], "relaxed_in": "r²SCAN", "starting_structure": "a measured one from the Crystallography Open Database"}, "notes_on_the_results": {"notes": ["Band gap (CAM-B3LYP): 3.13 eV, indirect, from Γ to a point near k = (0, 0.27, 0.32). The least direct gap is 3.65 eV, at a point near k = (0, 0.25, 0.27). r²SCAN's own gap is 0.55 eV, from a point near k = (0.01, 0.11, 0.05) to a point near k = (0, 0.27, 0.32), and its least direct gap is 0.86 eV. Here k is in the reciprocal axes of the conventional cell."]}, "run_times": {"this_calculation": ["CAM-B3LYP single point (3 atoms, 243 k-points): 12 s on 16 vCPUs (AMD EPYC).", "The DFT code, double-range-separated hybrid single point with band energies (3 atoms, 243 k-points, bands at 4 k-points): 24 s on 16 vCPUs (Intel Xeon).", "Together these used 9.6 vCPU-minutes."]}}